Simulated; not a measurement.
{"formula": "SrS2", "space_group": "I4/mcm", "property": "point defect", "of": {"defect": "As on S's site"}, "method": {"name": "HSE06 supercell at one k-point, with the atoms held where r²SCAN left them after a search in PBEsol, and corrected for its size", "program": "VASP 6.6.1, with our DFT code for the band gap and the permittivities, and pydefect 0.10.1 for the correction"}, "notes": ["Charges from +3 to −1 were calculated, in a supercell of 48 atoms whose images lie 11.6 Å apart. There, at one mean-value k-point, away from Γ, VASP relaxed 15 defect structures with PBEsol, and then, with r²SCAN, the best at each charge that the defect held. A relaxation stops, often at its first step in the second functional, once it is predicted to gain under 4 meV more in the first or 8 meV in the second, and that gain is counted. One that runs out of steps may have up to 50 meV left. The size correction (after Kumagai and Oba) uses a static permittivity of 9.2 to 9.5 by axis.", "Only the nearest neighbours are listed, so longer bonds may be left out.", "The remaining notes are on the crystal's structure and ground state.", "The measured crystal that matches it was made under high pressure, and may be only metastable at normal pressure.", "The gap in r²SCAN is typically 20 to 30% too narrow, by our tests."], "caution": "Some of these results are doubtful; see the notes after them.", "values": {"host_band_gap_eV": 2.35, "stable_charges": [0, -1], "transition_levels": [{"charges": "0/-1", "above_valence_band_eV": 0.8, "below_conduction_band_eV": 1.55}]}, "structure": {"cell": {"a": 6.128, "c": 7.683}, "sites": [["Sr", "4a", 0, 0, 0.25], ["S", "8h", 0.1218, 0.6218, 0]], "relaxed_in": "r²SCAN", "starting_structure": "a measured one from the Crystallography Open Database"}, "ground_state": {"method": "r²SCAN", "program": "our DFT code", "energy_above_hull_meV_per_atom": 22, "magnetic_order": "none"}, "notes_on_the_results": {"notes": ["VASP then ran HSE06 on four of the defect's structures and on the perfect cell, with the atoms held. Those are the states that were stable in r²SCAN or might become so, and the hybrid hasn't tested any other charge. The valence-band top is the perfect cell's highest level, moved by r²SCAN's step from its k-point to the true top, and the gap of 2.4 eV is HSE06's by our DFT code.", "As the Fermi level rises through the gap, the defect's charge goes from 0 to −1. (0/−1) lies 0.80 eV above the valence-band top and 1.55 eV below the conduction-band bottom. No positive state was found to be stable in the gap (though the crossing (+1/0) lies only 0.10 eV inside the valence band).", "Counting from the valence-band top, the study from r²SCAN's energies, in the same gap, has (+1/0) at 0.03 eV; (0/−1) at 0.80 eV.", "At a charge of −1, it has 1 S at 2.29 Å, where S had 1 S at 2.11 Å. At a charge of 0, with one unpaired electron and 52% of the atoms' spin on one As, it has 1 S at 2.25 Å, where S had 1 S at 2.11 Å.", "In r²SCAN another spin lay about as low at a charge of +1. The hybrid wasn't run with that spin, so such a charge may be more stable than it seems here.", "The remaining notes are on the crystal's structure and ground state.", "Only estimates put some other structures of this formula higher, so one may still be lower. They rest partly on a stored DFT result in ABINIT's r²SCAN, shifted by a fit to the scale of our DFT code's r²SCAN, and partly on a structure that a learned potential relaxed, and DFT didn't."], "on_the_method": {"known_error": "Only two deep acceptors' levels were checked, which were 0.06 and 0.13 eV deeper than measured."}}, "run_times": {"this_property": ["Our DFT code, r²SCAN single point (6 atoms, 75 k-points): 6 s on 4 vCPUs (Intel Xeon Platinum 8259CL).", "Our DFT code, HSE06 single point with band energies (6 atoms, 75 k-points, bands at 4 k-points): 20 s on 16 vCPUs (Intel Xeon).", "Our DFT code, r²SCAN single point with band energies (6 atoms, 5×5×5 k-mesh, bands at 4 k-points): 7 s on 4 vCPUs (Intel Xeon).", "Our DFT code, r²SCAN DFPT Γ-point phonons, permittivity and Born charges with their ground state (6 atoms, 5×5×5 k-mesh, further k-points of its own for the field's response): 10 s on 16 vCPUs (AMD EPYC).", "pydefect, finite-size charge corrections, 19 runs: 1 to 4 s each on 4 vCPUs (AMD EPYC), summing to 45 s.", "Its runs, timed or not, include those on the perfect crystal, and the semilocal search for the defect's structures."]}}